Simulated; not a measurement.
{"formula": "Sc11Ge10", "space_group": "I4/mmm", "property": "orbital make-up of the electronic states", "method": {"name": "r²SCAN, with Löwdin's projections of the states", "program": "our DFT code", "known_error": "In our tests on 61 crystals, our DFT code and VASP agreed within 0.05 eV on a centre and 1 point on a share nine times in ten, but another choice of orbitals often changes a share by 10 to 60% of itself, and typically moves a centre by 0.1 eV, or by 0.3 for an early metal's d and 0.7 for a metal's p."}, "notes": ["Our DFT code projects the states on free atoms' orbitals, made orthogonal by Löwdin's method, and our own script averages over energy, so counts and shares are approximate.", "A shell's centre is the mean energy of the middle 80% of its filled states, over all its element's atoms, and its marks are the means around their 10% and 90% points. Its count includes its share of the bonds, so a formally empty shell has one too.", "Energies are from the Fermi level, and states are counted down to −17 eV. A shell may have gaps between its marks, so its centre is a mean and needn't be a level. Weight in a distant band can pull a mark far out, and the centre too.", "Densities of states are of both spins, and are converged to about 5%, except beside narrow peaks and in dips. Those at the Fermi level are averaged over about 0.1 eV, so beside a steep edge they take in its tail.", "The rest of the states lies in shells that aren't named, such as most elements' outer s, or in no orbital, as between the atoms. Most metals' empty p shells aren't projected on, so their neighbours' counts and shares take in part of that weight.", "The d shell of Sc is wide enough to take in part of the neighbours' states, so its weight in the filled states and at the Fermi level can be too high."], "structure": {"cell": {"a": 10.276, "c": 15.308}, "sites": [["Sc", "4e", 0, 0, 0.3372], ["Sc", "8h", 0.1762, 0.1762, 0], ["Sc", "16n", 0, 0.2521, 0.1895], ["Sc", "16n", 0, 0.3282, 0.3984], ["Ge", "4d", 0, 0.5, 0.25], ["Ge", "4e", 0, 0, 0.1158], ["Ge", "8h", 0.3754, 0.3754, 0], ["Ge", "8i", 0.3564, 0, 0], ["Ge", "16m", 0.2069, 0.2069, 0.3213]], "relaxed_in": "r²SCAN", "starting_structure": "a calculated one from the Materials Project"}, "values": {"filled_shells": {"Sc 3d": {"electrons_per_atom": 1.9, "centre_eV": -2.02, "lower_mark_eV": -6.3, "upper_mark_eV": -0.4}, "Ge 4s": {"electrons_per_atom": 1.4, "centre_eV": -8.78, "lower_mark_eV": -10.7, "upper_mark_eV": -5.1}, "Ge 4p": {"electrons_per_atom": 3.2, "centre_eV": -2.77, "lower_mark_eV": -5.9, "upper_mark_eV": -1.1}}, "states_at_the_fermi_level_per_eV_per_atom": 0.51, "mean_states_per_eV_per_atom_in_ranges_from_the_fermi_level": {"−1.5 to 0 eV": 0.47, "−0.3 to 0 eV": 0.39, "0 to 0.3 eV": 0.61, "0 to 1.5 eV": 0.69}, "shares_at_the_fermi_level_percent": {"Sc 3d": 80, "Ge 4p": 13, "Ge 4s": 1, "the rest": 6}, "states_at_the_fermi_level_per_eV_per_atom_of_its_element": {"Sc 3d": 0.78, "Ge 4s": 0.011, "Ge 4p": 0.14}}, "ground_state": {"method": "r²SCAN", "program": "our DFT code", "energy_above_hull_meV_per_atom": 17, "magnetic_order": "none"}, "notes_on_the_results": {"notes": ["Within 1.5 eV of the Fermi level the density of states, per eV and atom and averaged over about 0.1 eV, is highest (1.00) at +1.45 eV. Within 1.5 eV of the Fermi level it is lowest (0.26) at −0.45 eV."]}, "run_times": {"this_property": ["Our DFT code, r²SCAN single point with density of states (42 atoms, 5×5×5 k-mesh, 9×9×9 k-mesh for the density of states): 3.1 min on 16 vCPUs (AMD EPYC)."]}}